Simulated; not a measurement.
{"formula": "LaNi2Si", "space_group": "R-3m", "property": "vacancy", "of": {"defect": "Ni vacancy", "charge": 0}, "method": {"name": "r²SCAN supercell, relaxed in a fixed cell", "program": "dft", "known_error": "In 25 pure metals the vacancy's energy was 0.3 eV from the measured one on average and up to 1.1 eV off; no alloy or metallic compound was checked, and of magnetic compounds only two oxides, whose O vacancies were 0.3 and 0.9 eV too high."}, "notes": ["It is in a supercell of 48 atoms that repeats every 9.7 Å.", "In the compound the chemical potential of Ni is at most its element's, and wherever it is lower, the vacancy costs less by as much."], "values": {"formation_energy_with_its_atom_put_in_its_element_eV": 1.12, "the_same_with_no_atom_moved_eV": 1.31, "element_as": "ferromagnetic fcc Ni (space group Fm-3m)", "change_of_net_moment_muB": 0.0}, "structure": {"cell": {"a": 3.985, "c": 15.147}, "sites": [["La", "3a", 0, 0, 0], ["Ni", "6c", 0, 0, 0.1977], ["Si", "3b", 0, 0, 0.5]], "relaxed_in": "r²SCAN", "starting_structure": "a measured one from the Crystallography Open Database"}, "ground_state": {"method": "r²SCAN", "program": "dft", "energy_above_hull_meV_per_atom": 0, "magnetic_order": "none"}, "notes_on_the_results": {"notes": ["Relaxing moves the nearest atoms: 3 Si by 0.06 Å outwards; 3 Ni by 0.06 Å inwards.", "A learned potential (PET-OMat) gave DFT its first guess, and found no other low minimum by pushing the atoms around this vacancy."]}, "run_times": {"this_property": ["The learned potential PET-OMat, relaxations of a supercell with a vacancy (47 atoms, 1 defect position): 29 s on 16 vCPUs (AMD EPYC).", "r²SCAN relaxation in a fixed cell, 2 runs (3×3×3 k-mesh): 49 s (48 atoms, 4 steps) and 79 s (47 atoms, 5 steps) on 16 vCPUs (AMD EPYC).", "r²SCAN single point, 5 runs: from 22 s (4 atoms, 2,160 k-points) to 3.6 min (47 atoms, 180 k-points) on 16 vCPUs (AMD EPYC), summing to 8.9 min.", "r²SCAN single point (4 atoms, 324 k-points): 11 s on 4 vCPUs (AMD EPYC).", "Together these used 3.1 vCPU-hours.", "Its runs, timed or not, include those on the perfect crystal, but not any shared ones behind its element's energy."]}}